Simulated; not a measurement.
{"formula": "Ba3CaO4", "space_group": "Amm2", "property": "Pockels effect", "method": {"name": "r²SCAN perturbation theory for χ⁽²⁾, the Raman tensors, the Born charges and the vibrations at Γ, in a clamped cell at 0 K and at low optical frequency", "program": "The DFT code, with our own scripts for combining those by Veithen, Gonze and Ghosez's formula", "known_error": "In our tests of χ⁽²⁾, from which the electrons' part follows, on 17 crystals with gaps over 1.5 eV in r²SCAN, a main entry was typically 15% from the one measured with infrared light and at worst 3 times it, in NaNO₂, and small entries were far rougher."}, "notes": ["The electrons' response keeps r²SCAN's own gap, which is about 2.8 eV on its k-mesh, though a mesh can miss the band edges. The electrons' part of r doesn't rest on the vibrations, and is given for its own best directions.", "The remaining notes are on the crystal's structure and ground state.", "The gap in r²SCAN is typically 20 to 30% too narrow, by our tests."], "caution": "Some of these results are doubtful; see the notes after them.", "structure": {"cell": {"a": 5.317, "b": 7.775, "c": 7.768}, "sites": [["Ba", "2a", 0, 0, 0], ["Ba", "4e", 0.5, 0.2499, 0.246], ["Ca", "2a", 0, 0, 0.4725], ["O", "2b", 0.5, 0, 0.5049], ["O", "2b", 0.5, 0, 0.9955], ["O", "4d", 0, 0.2205, 0.2879]], "relaxed_in": "r²SCAN", "starting_structure": "a calculated one from the Open Quantum Materials Database"}, "values": {"largest_r_pm_per_V": null, "largest_n3r_pm_per_V": null, "largest_n3r_over_the_permittivity_along_the_field_pm_per_V": null, "largest_electrons_part_pm_per_V": 0.74, "refractive_indices_for_light_polarised": {"along a": 1.95, "along b": 1.953, "along c": 1.932}}, "ground_state": {"method": "r²SCAN", "program": "dft", "energy_above_hull_meV_per_atom": 103, "magnetic_order": "none"}, "notes_on_the_results": {"notes": ["No r is given. A vibration at Γ is imaginary, at 156i cm⁻¹, so in r²SCAN the crystal would distort, unless zero-point motion or heat holds it. The ions' response is given only at a minimum. That vibration's kinetic energy is 67% O and 33% Ca. Moving the atoms along the vibration at 156i cm⁻¹ would lower the space group to Cm."]}, "run_times": {"this_property": ["r²SCAN DFPT Raman tensors and χ⁽²⁾ with their ground state (8 atoms, 5×5×5 k-mesh, further k-points of its own for the field's response): 54 s on 16 vCPUs (AMD EPYC).", "r²SCAN DFPT Γ-point phonons, permittivity and Born charges with their ground state (8 atoms, 96 k-points, further k-points of its own for the field's response): 20 s on 16 vCPUs (AMD EPYC).", "Together these used 20 vCPU-minutes."]}}